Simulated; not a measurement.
{"formula": "TaIr3", "space_group": "Pm-3m", "property": "lattice thermal conductivity", "of": {"temperature_K": 600}, "method": {"name": "the phonons' Boltzmann equation with three-phonon, four-phonon and isotope scattering but none by electrons, and wave-like tunnelling between branches, on forces from r²SCAN", "program": "The DFT code, phono3py 4.13 and FourPhonon 1.3, with our own scripts for the force constants", "known_error": "In our test on six metals, against the lattice's part in published calculations that have the electrons' scattering, three came within 15% and three were about 2 to 4 times too high, and four carbides and nitrides that we checked for their high values were 4 to 9 times too high."}, "notes": ["The conductivity is a mean over directions, for the perfect lattice as it is at 0 K, whether or not that survives to this temperature.", "The force constants were fitted to the forces in 72 randomly displaced supercells, without the long-range forces of Born charges, which need a gap.", "In r²SCAN the crystal has no gap, or one of under 0.1 eV. Heat that electrons carry, which is most of a good metal's, is left out, and so is their scattering of phonons. In our test, InAs, InSb and black phosphorus, whose calculated gaps are under 0.1 eV, came within 13% of their measured conductivities. Cu, TiC and θ-TaN came within 15% of the lattice's part in published calculations that have that scattering, but W was 4 times as high. Al was about 2 to 3.5 times as high as published even without it.", "The strongest bonds set the cubic forces' share, which says little of a loosely held atom.", "The carriers' medians are weighted by the heat that each mode carries, and that of the free path needn't be the product of the other two. These medians follow whichever modes still carry the heat, so more scattering can raise them.", "Branches are counted from the lowest at each wavevector.", "The phonons' mesh has 3,375 wavevectors, and a listed mode's share of the heat is that of all its equivalent wavevectors together. The modes nearest Γ also stand for the longer waves that the mesh misses, so their shares, and those of the lowest frequencies, depend on the mesh. The four-phonon rates are sampled at random, so the lifetime and share of a mode that is scattered mostly that way can be far off.", "Tunnelling between branches is in the conductivity, and is left out of the shares of the heat and of the medians. Tunnelling isn't calculated again for any figure in grains, with one isotope or without four-phonon scattering.", "The grains' walls are taken to scatter every phonon.", "The heat capacity and the diffusivity too are the vibrations' alone.", "The supercells' electrons are smeared by 0.2 eV, which weakens any anomaly that comes from the Fermi surface.", "Wavevectors q are in the reciprocal axes of the conventional cell.", "The values leave out spin–orbit coupling."], "caution": "Some of these results are doubtful; see the notes after them.", "structure": {"cell": {"a": 3.898}, "sites": [["Ta", "1a", 0, 0, 0], ["Ir", "3c", 0, 0.5, 0.5]], "relaxed_in": "r²SCAN", "starting_structure": "a measured one from the Crystallography Open Database"}, "values": {"conductivity_W_per_m_K": 17, "isotopically_pure_conductivity_W_per_m_K": 17, "conductivity_in_100_nm_grains_W_per_m_K": 13, "lattice_thermal_diffusivity_mm2_per_s": 6.0, "isochoric_heat_capacity_MJ_per_m3_K": 2.77, "heat_carriers": {"median_free_path_nm": 25, "median_speed_km_per_s": 2.0, "median_lifetime_ps": 13, "percent_of_heat_capacity_that_carries_half_the_heat": 8.4}, "frequency_below_which_heat_is_carried_cm-1": {"50%": 113, "90%": 152}, "percent_of_heat_by_frequency_cm-1": {"0 to 40": 5, "40 to 60": 4, "60 to 80": 7, "80 to 100": 14, "100 to 120": 27, "120 to 140": 24, "140 to 160": 13, "160 to 180": 5}, "percent_of_heat_by_branch": {"1": 19, "2": 21, "3": 28, "4": 5, "5": 4, "6": 5, "7 to 12": 17}, "modes_that_carry_the_most_heat": [{"branch": 3, "at": "q = (1/5, 2/15, 1/15)", "equivalent_wavevectors": 48, "frequency_cm-1": 109, "speed_km_per_s": 4.3, "lifetime_ps": 18, "percent_of_heat": 2.3}, {"branch": 3, "at": "q = (1/15, 0, 0)", "equivalent_wavevectors": 6, "frequency_cm-1": 29, "speed_km_per_s": 5.0, "lifetime_ps": 62, "percent_of_heat": 2.2}, {"branch": 3, "at": "q = (2/15, 2/15, 1/15)", "equivalent_wavevectors": 24, "frequency_cm-1": 92, "speed_km_per_s": 4.8, "lifetime_ps": 16, "percent_of_heat": 1.4}, {"branch": 3, "at": "q = (4/15, 2/15, 1/15)", "equivalent_wavevectors": 48, "frequency_cm-1": 126, "speed_km_per_s": 3.5, "lifetime_ps": 15, "percent_of_heat": 1.3}, {"branch": 3, "at": "q = (1/5, 1/15, 0)", "equivalent_wavevectors": 24, "frequency_cm-1": 91, "speed_km_per_s": 4.5, "lifetime_ps": 17, "percent_of_heat": 1.3}, {"branch": 3, "at": "q = (1/5, 2/15, 2/15)", "equivalent_wavevectors": 24, "frequency_cm-1": 121, "speed_km_per_s": 4.1, "lifetime_ps": 21, "percent_of_heat": 1.3}, {"branch": 3, "at": "q = (1/5, 1/15, 1/15)", "equivalent_wavevectors": 24, "frequency_cm-1": 97, "speed_km_per_s": 4.5, "lifetime_ps": 17, "percent_of_heat": 1.3}, {"branch": 3, "at": "q = (4/15, 1/15, 0)", "equivalent_wavevectors": 24, "frequency_cm-1": 113, "speed_km_per_s": 4.0, "lifetime_ps": 22, "percent_of_heat": 1.2}], "heat_capacity_weighted_anharmonic_linewidth_percent_of_frequency": 0.48, "cubic_forces_at_classical_thermal_displacements_percent_of_harmonic": 17, "four_phonon_percent_of_heat_carrying_phonons_scattering": 37, "tunnelling_percent_of_conductivity": 1}, "ground_state": {"method": "r²SCAN", "program": "dft", "energy_above_hull_meV_per_atom": 0, "magnetic_order": "none"}, "notes_on_the_results": {"notes": ["Its phonons live so long that scattering by electrons, which is left out, may well dominate. So the conductivity may be several times too high, and fall too fast with temperature.", "The conductivity would be 132% higher without four-phonon scattering, and 5% lower in the relaxation-time approximation. The rise without four-phonon scattering is more than those collisions' share suggests, partly since it rests on modes with little other scattering, which are sampled coarsely.", "Our own correction for the longest sound waves, which phono3py's mesh samples poorly, gives 2% of the conductivity.", "A separate calculation of its harmonic spectrum, by frozen waves, found no imaginary mode at its own wavevectors."]}, "run_times": {"this_property": ["Drawing of randomly displaced supercells: 1 s on 4 vCPUs (AMD EPYC).", "r²SCAN single point, 70 runs: from 9 s (20 atoms, 60 k-points) to 64 s (28 atoms, 45 k-points) on 16 vCPUs, summing to 32 min.", "r²SCAN single point, 6 runs (16 atoms): from 34 s (4×4×4 k-mesh) to 36 s (75 k-points) on 4 vCPUs (AMD EPYC), summing to 3.5 min.", "phono3py and FourPhonon, phonon Boltzmann transport with three-phonon scattering and randomly sampled four-phonon processes, after a fit of force constants to given forces (4 atoms, 3,375 three-phonon q-points): 73 s on 16 vCPUs (Intel Xeon).", "Together these used 9.1 vCPU-hours."]}}